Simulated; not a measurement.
{"formula": "Y3Fe7Ga2", "space_group": "R-3m", "property": "electric field gradients and quadrupole couplings", "method": {"name": "r²SCAN", "program": "dft", "known_error": "In our tests on 74 crystals, none a known magnet or with a U, 83 quadrupole couplings lay typically 10% from the measured ones, but small ones can be far off, and in four salts with nearly degenerate d orbitals Fe's Mössbauer splittings were mostly 1.6 to 3 times too large."}, "notes": ["The gradients are for atoms at rest. Vzz is the tensor's principal value of largest size. A coupling is the size of eQVzz/h, for the isotope's tabulated quadrupole moment Q (Stone, IAEA, INDC(NDS)-0833, 2021). A site's number counts its element's sites in the structure's order.", "The gradients are those of the magnetic state, whose order, uneven filling of the orbitals or slight distortion can give a site a gradient or an asymmetry that the structure's symmetry forbids. Where it makes a site's atoms differ, the largest is given. An NQR line leaves out the hyperfine field of that order, which would split it.", "The remaining notes are on the crystal's structure and ground state.", "r²SCAN puts the magnetic metals Cr, Fe and Co too low in energy beside many of their compounds, so one that has been made can seem unstable, most of all where that element is among its competing phases.", "r²SCAN can give a metal moments that are too large, or that the real one lacks, and can choose the wrong order."], "caution": "Some of these results are doubtful; see the notes after them.", "structure": {"cell": {"a": 5.232, "c": 24.616}, "sites": [["Y", "3a", 0, 0, 0], ["Y", "6c", 0, 0, 0.1411], ["Fe", "3b", 0, 0, 0.5], ["Fe", "18h", 0.1695, 0.8305, 0.2505], ["Ga", "6c", 0, 0, 0.3318]], "relaxed_in": "r²SCAN", "starting_structure": "a guess, made by putting other elements into a known structure and scaling its cell"}, "values": {"sites": {"Y1": {"Vzz_1e21_V_per_m2": 1.28, "asymmetry": 0.0}, "Y2": {"Vzz_1e21_V_per_m2": -0.02}, "Fe1": {"Vzz_1e21_V_per_m2": -6.58, "asymmetry": 0.0}, "Fe2": {"Vzz_1e21_V_per_m2": -6.26, "asymmetry": 0.0}, "Ga": {"Vzz_1e21_V_per_m2": -8.03, "asymmetry": 0.0, "Vzz_axis": "along c", "isotope": "69Ga", "quadrupole_coupling_size_MHz": 33.2, "highest_NQR_line_MHz": 16.6}}}, "ground_state": {"method": "r²SCAN", "program": "dft", "energy_above_hull_meV_per_atom": 121, "magnetic_order": "ferromagnetic"}, "notes_on_the_results": {"notes": ["By Löwdin's projections, Ga's p orbital along the axis of Vzz holds 1.04 electrons, and the two across it 0.84 each on average. These counts move charge from anions to cations, so they compare only between sites with like neighbours, and to about 0.03 electron. In our tests an imbalance of under 0.2 electron followed the gradient poorly.", "At Y1, Y2, Fe1 and Fe2, a coarser mesh of k-points may change the gradient by up to a quarter, or by 0.04 × 10²¹ V/m² where it is small.", "At Y2 the asymmetry comes out as 0.00. Only Vzz is given as a value, and it shows only that the gradient is near zero, since in a metal so small a one may be mostly the k-mesh's noise."]}, "run_times": {"this_property": ["r²SCAN single point with electric field gradients, 2 runs (12 atoms, spin-polarised): 29 s (500 k-points) and 48 s (1,323 k-points) on 16 vCPUs (AMD EPYC).", "r²SCAN single point (12 atoms, 512 k-points, spin-polarised): 39 s on 16 vCPUs (AMD EPYC).", "Together these used 31 vCPU-minutes."]}}